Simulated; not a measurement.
{"formula": "Pt4Cu3Al2", "space_group": "P-3m1", "property": "orbital make-up of the electronic states", "method": {"name": "r²SCAN, with Löwdin's projections of the states", "program": "our DFT code", "known_error": "In our tests on 61 crystals, our DFT code and VASP agreed within 0.05 eV on a centre and 1 point on a share nine times in ten, but another choice of orbitals often changes a share by 10 to 60% of itself, and typically moves a centre by 0.1 eV, or by 0.3 for an early metal's d and 0.7 for a metal's p."}, "notes": ["Our DFT code projects the states on free atoms' orbitals, made orthogonal by Löwdin's method, and our own script averages over energy, so counts and shares are approximate.", "A shell's centre is the mean energy of the middle 80% of its filled states, over all its element's atoms, and its marks are the means around their 10% and 90% points. Its count includes its share of the bonds, so a formally empty shell has one too.", "Energies are from the Fermi level, and states are counted down to −12 eV, or −17 for Al 3p. A shell may have gaps between its marks, so its centre is a mean and needn't be a level. Weight in a distant band can pull a mark far out, and the centre too.", "Densities of states are of both spins, and are converged to about 5%, except beside narrow peaks and in dips. Those at the Fermi level are averaged over about 0.1 eV, so beside a steep edge they take in its tail.", "The rest of the states lies in shells that aren't named, such as most elements' outer s, or in no orbital, as between the atoms. Most metals' empty p shells aren't projected on, so their neighbours' counts and shares take in part of that weight.", "These states are calculated without spin–orbit coupling, which would split Pt 5d."], "values": {"filled_shells": {"Pt 5d": {"electrons_per_atom": 9.1, "centre_eV": -3.8, "lower_mark_eV": -6.1, "upper_mark_eV": -1.4}, "Cu 3d": {"electrons_per_atom": 9.8, "centre_eV": -2.76, "lower_mark_eV": -4.6, "upper_mark_eV": -1.5}, "Al 3p": {"electrons_per_atom": 2.3, "centre_eV": -4.82, "lower_mark_eV": -7.8, "upper_mark_eV": -1.2}}, "states_at_the_fermi_level_per_eV_per_atom": 0.2, "mean_states_per_eV_per_atom_in_ranges_from_the_fermi_level": {"−1.5 to 0 eV": 0.63, "−0.3 to 0 eV": 0.22, "0 to 0.3 eV": 0.19, "0 to 1.5 eV": 0.29}, "shares_at_the_fermi_level_percent": {"Pt 5d": 37, "Al 3p": 24, "Cu 3d": 14, "the rest": 25}, "states_at_the_fermi_level_per_eV_per_atom_of_its_element": {"Pt 5d": 0.17, "Cu 3d": 0.088, "Al 3p": 0.22}}, "structure": {"cell": {"a": 4.206, "c": 7.961}, "sites": [["Pt", "2c", 0, 0, 0.3245], ["Pt", "2d", "1/3", "2/3", 0.112], ["Cu", "1a", 0, 0, 0], ["Cu", "2d", "1/3", "2/3", 0.4641], ["Al", "2d", "1/3", "2/3", 0.7805]], "relaxed_in": "r²SCAN", "starting_structure": "a calculated one from the Alexandria database"}, "ground_state": {"method": "r²SCAN", "program": "our DFT code", "energy_above_hull_meV_per_atom": 54, "magnetic_order": "none"}, "notes_on_the_results": {"notes": ["Within 1.5 eV of the Fermi level the density of states, per eV and atom and averaged over about 0.1 eV, is highest (1.41) at −1.40 eV. Within 1.5 eV of the Fermi level it is lowest (0.19) at +0.20 eV.", "The remaining notes are on the crystal's structure and ground state.", "The crystal's relaxation began in space group C2/m with 9 atoms in the primitive cell, and ended within 0.03 Å of the higher symmetry of space group P-3m1."]}, "run_times": {"this_property": ["Our DFT code, r²SCAN single point with density of states (9 atoms, 500 k-points, 2,916-point k-mesh for the density of states): 35 s on 16 vCPUs (AMD EPYC)."]}}